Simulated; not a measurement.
{"material": "amorphous SiO₂/largely crystalline HfO₂ with an oxide layer of 50% La and 50% Zr, at 3.6×10¹⁴ cations/cm²", "family": "thinner and thicker dipole layers between amorphous silica and largely crystalline hafnia", "design": {"dopant": "La", "codopant": "Zr", "share": 50, "cations": 4}, "added_cations_1e14_per_cm2": {"La": 1.81, "Zr": 1.81}, "method": "Learned potentials made this structure. NEP89 quenched the two films, and PET-MAD relaxed them, and then, with every mass set to 25 u, melted the middle of the stack at 5000 K, held it at 3200 K for 4.5 ps, cooled it to 1400 K in 9 ps and then to 100 K, and relaxed it. r²SCAN at 500 eV (PAW, Γ point, dipole correction) then relaxed it for up to 12 steps, towards 0.12 eV/Å. Atoms tagged 0 stayed where the potentials put them, and those tagged 2 moved as one body. The undoped stacks' and crystalline oxides' values were calculated beforehand in the DFT code, with the same PAW files. A threshold shift is the vacuum step of a blank, which is the same stack with a layer of HfO₂, less this stack's. The blank's layer has as many cations as this one. What HSE06 adds to the blank is taken from a blank with eight. No cell was tested for whether bonds still join the silica to the hafnia.", "check_against_measurements": "At this dose the method failed its check. With La, Al and Y, mean shifts from the blank were 0.165 V off, where predicting no shift gives 0.166, though the three came out in the measured order. From the stack with no layer, which wasn't the check's zero, they were 0.05 V off. The measured values were interpolated or scaled from other doses, and the other elements and quantities are unchecked at this one. Measured with La alone, in other stacks: −55 mV for each 10¹⁴/cm² (Suarez-Segovia et al., IEEE Electron Device Letters), and −0.35 V from a cap of unknown dose (Sato et al., VLSI Symposium 2008). No measured shift was compared for Zr.", "limits": "There is no silicon channel, gate metal or fixed charge, and the layer was put at the interface by hand. The potentials have no explicit long-range electrostatics. PET-MAD's energies favour large dipoles more than r²SCAN's do, so it probably exaggerates differences between layers. The slab's free faces can set its gap. The melt's height is fixed by an assumed volume for each oxide, which the added thickness mostly repeats.", "note": "This is one small glass. Its step scatters from glass to glass by 0.6 to 1.2 V, depending on the layer, so only the mean of many is a prediction. A state's shares are as the DFT code divides it among the atoms, and another division would give other shares.", "zero_of_the_shifts": "The blank only adds HfO₂ to HfO₂, which should shift nothing, yet its vacuum step lies 0.21 ± 0.05 V from that of the stack with no layer, for an unknown cause. So the zero of these shifts is unsure by about that much, and those from the blank were mostly more negative than the measured ones.", "threshold_shift_of_all_cells_V": {"mean": -0.257, "standard_error": 0.071, "cells": 127, "mean_from_the_stack_with_no_layer": -0.046}, "r2SCAN": {"vacuum_step_hafnia_less_silica_eV": -0.105, "slab_gap_eV": 2.71, "highest_filled_state_shares": {"O": 0.94, "Si": 0.0, "Hf": 0.04, "La": 0.02, "Zr": 0.0}, "lowest_empty_state_shares": {"O": 0.54, "Si": 0.41, "Hf": 0.0, "La": 0.0, "Zr": 0.04}, "threshold_shift_V": -1.713, "largest_force_left_eV_per_angstrom": 0.087, "dopants": {"La": {"effective_coordination_number": 5.57, "oxygen_bond_angstrom": 2.43, "share_of_its_oxygens_on_Si": 0.42, "share_of_its_oxygens_on_Hf": 0.75}, "Zr": {"effective_coordination_number": 4.5, "oxygen_bond_angstrom": 2.031, "share_of_its_oxygens_on_Si": 0.44, "share_of_its_oxygens_on_Hf": 0.56}}, "Si_O_Si_bridges": 42, "oxygens_on_one_Si": 12, "O_O_bonds": 0}, "structure_from_the_learned_potentials": {"cell_angstrom": [10.5, 10.5, 28.0], "elements": "O O O Si O O Si Si O O O O O O Si O O Si Si O O O Si O O Si Si Si Si O O O Si Si O O O O O O O O O Si O Si O O O O O O Si Si Si O Si O Si O Si O O Si O Si Si O O O O O O O Hf Hf O O O Hf O O O Hf O Hf Hf O O O O Hf O Hf O O Hf O Hf O Hf O O Hf O Hf O O O O O O Hf O O O O Hf Hf Hf O O O O O Hf O Hf O O O Hf Hf Hf O O Hf O Hf O O O O O O La Zr La O O O O O Zr O", "tags": "01010100010011000111100111110000001010000111001100110011100000001111001121211112211112222111111121111222212212222111221122211112121121122122112111111111111", "positions_angstrom": [[1.491, 1.993, 8.849], [10.304, 4.241, 14.471], [9.067, 2.102, 5.343], [4.818, 8.969, 11.865], [9.126, 8.83, 7.501], [1.217, 5.091, 11.503], [10.117, 4.784, 8.225], [3.852, 3.66, 6.512], [1.049, 8.034, 7.568], [4.681, 8.498, 10.316], [8.272, 7.332, 5.501], [5.706, 0.946, 8.07], [7.468, 2.368, 9.565], [0.456, 10.047, 9.159], [5.2, 6.271, 7.127], [8.322, 10.027, 5.306], [3.523, 3.583, 8.072], [0.725, 0.917, 9.956], [9.656, 2.95, 15.203], [8.439, 8.761, 11.642], [7.189, 6.597, 10.683], [2.605, 4.09, 5.6], [10.39, 8.672, 8.504], [1.612, 0.726, 11.284], [9.383, 6.275, 11.96], [8.511, 2.404, 10.84], [7.57, 10.216, 11.777], [10.123, 4.93, 11.342], [1.323, 4.971, 5.975], [8.034, 4.657, 5.697], [4.728, 7.453, 6.121], [4.507, 6.543, 8.574], [7.152, 0.854, 8.821], [3.943, 8.838, 6.417], [2.38, 7.241, 10.04], [4.949, 4.838, 6.422], [9.924, 4.789, 9.762], [9.481, 3.463, 7.521], [6.614, 1.457, 5.624], [8.233, 0.871, 7.602], [0.058, 4.29, 5.235], [7.472, 10.299, 9.988], [9.653, 1.373, 14.858], [3.697, 7.797, 9.244], [1.112, 4.947, 7.603], [1.286, 8.006, 5.955], [9.85, 1.623, 10.366], [3.914, 2.063, 10.306], [4.82, 10.1, 5.99], [6.773, 6.34, 7.388], [9.101, 3.676, 11.746], [9.739, 7.71, 9.704], [9.26, 3.594, 5.904], [5.319, 1.043, 6.48], [3.001, 2.528, 9.15], [5.432, 7.811, 12.757], [2.433, 0.362, 12.684], [9.29, 6.03, 7.586], [9.034, 8.709, 5.876], [0.013, 8.662, 5.227], [8.076, 6.075, 6.504], [2.578, 8.879, 5.567], [1.52, 6.485, 5.478], [8.101, 0.973, 5.98], [5.88, 10.24, 11.887], [2.212, 6.48, 11.561], [8.601, 7.357, 10.852], [1.458, 7.458, 12.58], [3.565, 8.89, 7.996], [4.25, 2.17, 6.084], [3.433, 9.643, 12.3], [8.061, 10.218, 13.391], [6.847, 5.545, 22.067], [5.61, 3.905, 18.703], [4.135, 5.782, 22.166], [4.408, 9.728, 18.202], [10.302, 2.936, 16.754], [9.514, 0.218, 17.792], [7.533, 9.689, 16.048], [4.252, 1.88, 22.206], [8.159, 0.431, 22.208], [2.279, 2.541, 15.74], [6.32, 0.173, 18.696], [8.487, 5.384, 14.355], [3.706, 5.92, 11.832], [6.917, 7.473, 21.38], [1.353, 3.738, 20.597], [5.214, 7.495, 22.599], [10.433, 3.663, 22.186], [5.743, 8.476, 17.455], [1.717, 0.63, 18.67], [1.623, 4.07, 16.85], [0.26, 5.544, 17.136], [9.111, 2.146, 18.282], [8.169, 1.559, 19.914], [2.407, 3.938, 18.679], [9.51, 9.253, 22.002], [2.734, 6.685, 19.167], [4.087, 5.392, 18.354], [5.651, 3.801, 11.866], [7.896, 9.619, 18.056], [7.976, 8.231, 22.773], [8.262, 6.355, 20.235], [9.126, 5.282, 21.76], [5.642, 2.129, 20.773], [6.735, 3.932, 16.988], [2.666, 2.289, 21.124], [4.846, 5.57, 20.352], [0.23, 7.425, 18.918], [2.281, 5.195, 21.603], [2.93, 0.172, 22.366], [8.434, 9.186, 20.291], [6.337, 4.051, 20.618], [4.128, 0.55, 16.682], [3.412, 9.772, 20.044], [5.064, 3.437, 16.033], [10.209, 6.942, 22.246], [4.125, 9.109, 21.836], [6.911, 7.34, 16.276], [7.651, 0.868, 14.966], [4.583, 3.83, 22.681], [5.443, 0.19, 22.326], [7.97, 3.47, 21.664], [6.684, 5.509, 13.655], [0.595, 8.391, 15.989], [9.274, 6.002, 18.434], [7.549, 1.978, 17.011], [9.337, 1.974, 21.543], [8.005, 5.479, 16.367], [0.158, 0.525, 22.153], [2.845, 8.813, 17.36], [5.724, 5.915, 11.999], [6.779, 0.29, 20.7], [1.567, 7.282, 17.41], [8.211, 7.622, 17.758], [2.828, 7.523, 22.062], [1.639, 0.393, 20.633], [5.644, 5.911, 17.097], [1.245, 7.0, 20.854], [5.75, 8.944, 20.433], [0.11, 2.212, 19.933], [10.476, 5.219, 20.13], [0.787, 8.969, 20.969], [2.826, 5.678, 16.692], [7.62, 1.505, 11.88], [1.31, 0.146, 16.589], [4.149, 1.923, 15.307], [10.351, 8.602, 13.796], [1.466, 10.438, 13.871], [3.468, 1.601, 13.123], [8.295, 4.095, 18.608], [8.457, 7.319, 14.726], [8.044, 3.328, 15.012], [5.313, 1.988, 12.117], [5.893, 1.528, 14.099]]}, "structure_after_r2SCAN": {"cell_angstrom": [10.5, 10.5, 28.0], "elements": "O O O Si O O Si Si O O O O O O Si O O Si Si O O O Si O O Si Si Si Si O O O Si Si O O O O O O O O O Si O Si O O O O O O Si Si Si O Si O Si O Si O O Si O Si Si O O O O O O O Hf Hf O O O Hf O O O Hf O Hf Hf O O O O Hf O Hf O O Hf O Hf O Hf O O Hf O Hf O O O O O O Hf O O O O Hf Hf Hf O O O O O Hf O Hf O O O Hf Hf Hf O O Hf O Hf O O O O O O La Zr La O O O O O Zr O", "tags": "01010100010011000111100111110000001010000111001100110011100000001111001121211112211112222111111121111222212212222111221122211112121121122122112111111111111", "positions_angstrom": [[1.491, 1.993, 8.849], [10.307, 4.585, 14.043], [9.067, 2.102, 5.343], [4.808, 9.03, 11.86], [9.126, 8.83, 7.501], [1.205, 5.16, 11.474], [10.117, 4.784, 8.225], [3.852, 3.66, 6.512], [1.049, 8.034, 7.568], [4.683, 8.457, 10.331], [8.272, 7.332, 5.501], [5.706, 0.946, 8.07], [7.447, 2.397, 9.486], [0.438, 10.066, 9.108], [5.2, 6.271, 7.127], [8.322, 10.027, 5.306], [3.523, 3.583, 8.072], [0.686, 0.935, 9.901], [9.664, 3.304, 14.816], [8.35, 8.76, 11.585], [7.154, 6.645, 10.522], [2.605, 4.09, 5.6], [10.39, 8.672, 8.504], [1.598, 0.753, 11.19], [9.3, 6.289, 11.893], [8.49, 2.448, 10.767], [7.55, 10.251, 11.715], [10.118, 4.945, 11.355], [1.323, 4.971, 5.975], [8.034, 4.657, 5.697], [4.728, 7.453, 6.121], [4.507, 6.543, 8.574], [7.152, 0.854, 8.821], [3.943, 8.838, 6.417], [2.331, 7.287, 9.966], [4.949, 4.838, 6.422], [9.943, 4.806, 9.758], [9.481, 3.463, 7.521], [6.614, 1.457, 5.624], [8.233, 0.871, 7.602], [0.058, 4.29, 5.235], [7.486, 10.305, 9.961], [9.662, 1.726, 14.499], [3.688, 7.8, 9.238], [1.112, 4.947, 7.603], [1.286, 8.006, 5.955], [9.803, 1.619, 10.303], [3.964, 1.969, 10.186], [4.82, 10.1, 5.99], [6.773, 6.34, 7.388], [9.092, 3.681, 11.677], [9.752, 7.728, 9.698], [9.26, 3.594, 5.904], [5.319, 1.043, 6.48], [3.0, 2.505, 9.116], [5.413, 7.89, 12.779], [2.471, 0.493, 12.565], [9.29, 6.03, 7.586], [9.034, 8.709, 5.876], [0.013, 8.662, 5.227], [8.076, 6.075, 6.504], [2.578, 8.879, 5.567], [1.52, 6.485, 5.478], [8.101, 0.973, 5.98], [5.875, 10.286, 11.84], [2.134, 6.581, 11.512], [8.554, 7.38, 10.781], [1.338, 7.596, 12.44], [3.565, 8.89, 7.996], [4.25, 2.17, 6.084], [3.424, 9.727, 12.24], [8.194, 10.405, 13.225], [6.726, 5.998, 21.672], [5.473, 4.331, 18.318], [4.014, 6.235, 21.772], [4.306, 10.13, 17.845], [10.251, 3.35, 16.38], [9.427, 0.656, 17.416], [7.424, 10.067, 15.74], [4.131, 2.332, 21.811], [8.038, 0.883, 21.814], [2.201, 2.981, 15.334], [6.24, 0.559, 18.29], [8.454, 5.727, 14.068], [3.628, 6.05, 11.808], [6.796, 7.925, 20.985], [1.232, 4.191, 20.202], [5.092, 7.948, 22.204], [10.312, 4.115, 21.791], [5.53, 8.839, 17.024], [1.636, 1.19, 18.31], [1.551, 4.529, 16.427], [0.157, 5.97, 16.738], [9.031, 2.587, 17.913], [8.054, 1.987, 19.514], [2.295, 4.406, 18.27], [9.388, 9.706, 21.607], [2.632, 7.146, 18.78], [3.975, 5.838, 17.97], [5.575, 3.951, 11.58], [7.854, 10.018, 17.743], [7.855, 8.683, 22.378], [8.141, 6.808, 19.84], [9.004, 5.735, 21.365], [5.521, 2.582, 20.378], [6.626, 4.349, 16.639], [2.545, 2.742, 20.729], [4.724, 6.022, 19.957], [0.101, 7.857, 18.536], [2.16, 5.648, 21.208], [2.809, 0.624, 21.971], [8.313, 9.639, 19.896], [6.216, 4.504, 20.223], [4.023, 0.988, 16.375], [3.272, 10.206, 19.658], [5.0, 3.858, 15.624], [10.087, 7.395, 21.851], [4.004, 9.562, 21.441], [6.775, 7.749, 15.903], [7.641, 1.246, 14.723], [4.461, 4.282, 22.286], [5.322, 0.643, 21.931], [7.849, 3.922, 21.27], [6.654, 5.621, 13.407], [0.394, 8.811, 15.728], [9.153, 6.423, 18.038], [7.462, 2.371, 16.632], [9.216, 2.427, 21.148], [7.934, 5.869, 16.059], [0.036, 0.977, 21.758], [2.682, 9.288, 17.009], [5.644, 6.037, 11.826], [6.658, 0.742, 20.305], [1.465, 7.712, 17.055], [8.057, 8.029, 17.403], [2.707, 7.975, 21.667], [1.518, 0.846, 20.238], [5.551, 6.293, 16.698], [1.124, 7.453, 20.46], [5.629, 9.396, 20.038], [-0.025, 2.688, 19.537], [10.353, 5.659, 19.727], [0.666, 9.422, 20.574], [2.741, 6.138, 16.29], [7.529, 1.605, 11.774], [1.21, 0.59, 16.26], [4.061, 2.32, 14.995], [10.257, 8.92, 13.594], [1.498, 10.676, 13.764], [3.48, 1.762, 12.882], [8.168, 4.497, 18.257], [8.31, 7.666, 14.373], [8.063, 3.676, 14.661], [5.352, 2.122, 11.903], [5.876, 1.815, 13.881]]}, "run_times": ["melt and quench of 2 cells with the learned potential PET-MAD, 64 runs (155 atoms): 3,767 to 5,596 s each on 4 vCPUs (AMD EPYC, Intel Xeon).", "r²SCAN relaxation, 128 runs (155 atoms): 109 to 782 s each on 16 vCPUs (AMD EPYC, Intel Xeon).", "HSE06 single point, 3 runs (155 atoms): 532 to 714 s each on 16 vCPUs (AMD EPYC, Intel Xeon)."]}